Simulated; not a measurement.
{"formula": "NbNiIrGa", "space_group": "I-4m2", "property": "relaxed structure and formation energy", "method": {"name": "r²SCAN", "program": "dft", "known_error": "On magnetic metals in our tests, it missed measured formation enthalpies by 0.08 eV per atom and volumes by 2% on average. Its competing phases and elements may have used any of our builds. Put on one zero, their energies agreed within 0.13 meV per atom in nine of ten, but about one magnetic run in fifty ended in another state."}, "notes": ["A learned potential took the relaxation's first steps, and DFT finished it. No distortion of lower symmetry was looked for, except any that an order of spins or orbitals brings, so the crystal may be unstable against one.", "The values with spin–orbit coupling rest on a further run, with no atom moved and the spins started along c. All the others leave it out.", "The hull is built from a list of measured and predicted phases of these elements, in the same method. Most of those were relaxed by a learned potential and then loosely by DFT, which in a few left the potential's cell as it was.", "In our tests the cohesive energies of 22 transition metals missed by 0.4 eV per atom on average, and a compound carries its elements' errors in proportion.", "The states at the Fermi level are averaged over about 0.1 eV.", "Our list of phases has no other structure of this formula, so none was compared.", "r²SCAN can give a metal moments that are too large, or that the real one lacks, and can choose the wrong order."], "structure": {"cell": {"a": 4.005, "c": 7.106}, "sites": [["Nb", "2a", 0, 0, 0], ["Ni", "2c", 0, 0.5, 0.25], ["Ir", "2d", 0, 0.5, 0.75], ["Ga", "2b", 0, 0, 0.5]], "relaxed_in": "r²SCAN", "before_relaxation": {"source": "a calculated one from the Alexandria database", "space_group": "I-4m2", "cell": {"a": 3.988, "c": 7.336}, "sites": [["Nb", "2a", 0, 0, 0], ["Ni", "2c", 0, 0.5, 0.25], ["Ir", "2d", 0, 0.5, 0.75], ["Ga", "2b", 0, 0, 0.5]]}}, "values": {"formation_energy_eV_per_atom": -0.492, "energy_above_hull_meV_per_atom": 40, "cohesive_energy_eV_per_atom": 5.75, "band_gap_eV": 0.0, "states_at_fermi_level_per_eV_per_atom": 0.13, "unenhanced_sommerfeld_coefficient_mJ_per_K2_per_mol_of_atoms": 0.29, "density_g_per_cm3": 12.05, "volume_Å3_per_atom": 14.25, "magnetic_order": "ferromagnetic", "kind_of_order_is_decided_in_this_method": true, "net_moment_μB_per_formula_unit": 0.99, "formation_energy_with_spin_orbit_eV_per_atom": -0.487, "band_gap_with_spin_orbit_eV": 0.0, "states_at_fermi_level_with_spin_orbit_per_eV_per_atom": 0.13, "dimensions_of_bonding": 3, "is_polar": false, "nearest_neighbours_Å": {"Nb–Ir": 2.68, "Nb–Ni": 2.68, "Ni–Ga": 2.68}, "neighbours": {"Nb": "4 Ni at 2.68 Å, 4 Ir at 2.68 Å and 4 Ga at 2.83 Å [cuboctahedron]", "Ni": "4 Nb at 2.68 Å, 4 Ga at 2.68 Å and 4 Ir at 2.83 Å [cuboctahedron]", "Ir": "4 Nb at 2.68 Å, 4 Ga at 2.68 Å and 4 Ni at 2.83 Å [cuboctahedron]", "Ga": "4 Ni at 2.68 Å, 4 Ir at 2.68 Å and 4 Nb at 2.83 Å [cuboctahedron]"}, "lowest_mixture_of_other_formulas": [{"formula": "NbIrGa", "space_group": "P-62m", "share_of_atoms": 0.532, "formation_energy_eV_per_atom": -0.635, "structure_is_from": "OQMD"}, {"formula": "NbNi2Ir", "space_group": "Cmcm", "share_of_atoms": 0.29, "formation_energy_eV_per_atom": -0.436, "structure_is_from": "OQMD"}, {"formula": "Ni13Ga9", "space_group": "C2/m", "share_of_atoms": 0.177, "formation_energy_eV_per_atom": -0.376, "structure_is_from": "the Materials Project"}], "energy_above_that_mixture_meV_per_atom": 40}, "notes_on_the_results": {"notes": ["The formation energy is relative to bcc Nb, ferromagnetic fcc Ni, fcc Ir and α-Ga.", "It has no gap, as the valence and conduction bands overlap, by at least 0.54 eV.", "With spin–orbit coupling it has no gap, as the valence and conduction bands, of both spins together, overlap by at least 0.49 eV. Without it there is none, as they overlap by at least 0.54 eV. The two overlaps come from different k-points, so a change in them needn't all be the coupling's."]}, "run_times": {"relaxation_and_ground_state": ["The learned potential PET-OMat, first guess at the structure, which DFT may not use (4 atoms): 7 s on 4 vCPUs (AMD EPYC).", "r²SCAN single point, 11 runs: from 7 s (4 atoms, 600 k-points, light settings) to 34 s (16 atoms, 200 k-points, spin-polarised, light settings) on 4 vCPUs (AMD EPYC), summing to 3.0 min.", "r²SCAN single point, 2 runs (spin-polarised): 15 s (16 atoms, 216 k-points, light settings) and 21 s (8 atoms, 810 k-points) on 16 vCPUs (AMD EPYC).", "r²SCAN relaxation (4 atoms, 800 k-points, spin-polarised, 5 steps): 24 s on 4 vCPUs (AMD EPYC).", "r²SCAN relaxation, 2 runs (spin-polarised): 24 s (4 atoms, 3,888 k-points, 5 steps) and 38 s (8 atoms, 810 k-points, 4 steps) on 16 vCPUs.", "r²SCAN single point with band energies, 2 runs (4 atoms, 3,888 k-points, spin-polarised): 21 s (bands at 301 k-points) and 23 s (bands at 1,203 k-points) on 16 vCPUs (AMD EPYC).", "r²SCAN single point with band energies (4 atoms, 3,888 k-points, bands at 23 k-points, spin-polarised): 38 s on 4 vCPUs (AMD EPYC).", "r²SCAN single point with density of states (4 atoms, 14×14×14 k-mesh, spin-polarised): 15 s on 16 vCPUs (AMD EPYC).", "r²SCAN+SOC single point with density of states (4 atoms, 14×14×14 k-mesh): 32 s on 16 vCPUs (AMD EPYC).", "r²SCAN+SOC single point with band energies (4 atoms, 14×14×14 k-mesh, bands at 15 k-points): 26 s on 16 vCPUs (AMD EPYC).", "Together these used 74 vCPU-minutes."]}}